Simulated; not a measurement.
{"formula": "Cs2PbCo3F12", "space_group": "P-1", "property": "magnetic ground state among collinear orders", "method": {"name": "r²SCAN+U (U = 2.3 eV on Co)", "program": "dft", "known_error": "On oxides and halides with a U in our tests, it told rightly whether a magnet has a net moment or is an antiferromagnet in 158 of 184, missed measured ordered moments by 0.3 μB on average, and gave an order to 10 of 11 that really have none. Its competing phases and elements may have used any of our builds. Put on one zero, their energies agreed within 0.13 meV per atom in nine of ten, but about one magnetic run in fifty ended in another state."}, "notes": ["The moments are spins alone, and a site's is that within a sphere whose radius is about 0.4 of its atom's shortest bond.", "A label such as Co3 counts that element's sites, in the structure's order.", "The values with spin–orbit coupling rest on a further run, with no atom moved and the spins started along c. All the others leave it out.", "In our tests on five chlorides and bromides, the gap in r²SCAN with a U was up to 1.5 eV too narrow. We have tested no fluoride, whose gap may be several eV too narrow.", "With a U, an order of the d orbitals can distort a crystal far more than it really does."], "caution": "Some of these results are doubtful; see the notes after them.", "values": {"magnetic_order": "ferrimagnetic", "kind_of_order_is_decided_in_this_method": false, "net_moment_μB_per_formula_unit": 3.0, "magnetisation_T": 0.12, "site_moments_μB": {"Co3": 2.65, "Co1": -3.1, "Co2": 3.09, "F2": -0.06, "F6": 0.11, "F5": 0.15, "F3": -0.14}, "with_spin_orbit": {"sizes_of_spin_moments_μB": {"Co": {"from": 2.64, "to": 3.09}}, "net_spin_moment_μB_per_formula_unit": 3.0}, "without_it_on_the_same_k_points": {"sizes_of_spin_moments_μB": {"Co": {"from": 2.65, "to": 3.1}}, "net_spin_moment_μB_per_formula_unit": 3.0}, "list_of_orders": [{"order": "the ground state's order (spins opposed in all of the Co1–Co2 pairs at 3.70 Å, all of the Co1–Co3 pairs at 3.77 Å, none of the Co2–Co3 pairs at 3.77 Å and all of the Co1–Co2 pairs at 6.31 Å)", "energy_meV_per_magnetic_atom": -28}, {"order": "spins opposed in all of the Co1–Co2 pairs at 3.70 Å, all of the Co1–Co3 pairs at 3.77 Å, none of the Co2–Co3 pairs at 3.77 Å and none of the Co1–Co2 pairs at 6.31 Å", "energy_meV_per_magnetic_atom": -27}, {"order": "spins opposed in all of the Co1–Co2 pairs at 3.70 Å, none of the Co1–Co3 pairs at 3.77 Å, all of the Co2–Co3 pairs at 3.77 Å and all of the Co1–Co2 pairs at 6.31 Å", "energy_meV_per_magnetic_atom": -27}, {"order": "spins opposed in none of the Co1–Co2 pairs at 3.70 Å, all of the Co1–Co3 pairs at 3.77 Å, all of the Co2–Co3 pairs at 3.77 Å and all of the Co1–Co2 pairs at 6.31 Å", "energy_meV_per_magnetic_atom": -19.1}, {"order": "parallel spins", "energy_meV_per_magnetic_atom": 0}]}, "structure": {"cell": {"a": 7.314, "b": 7.317, "c": 7.54, "alpha": 91.52, "beta": 118.14, "gamma": 119.04}, "sites": [["Cs", "2i", 0.234, 0.3983, 0.6238], ["Pb", "1a", 0, 0, 0], ["Co", "1c", 0, 0.5, 0], ["Co", "1d", 0.5, 0, 0], ["Co", "1f", 0.5, 0, 0.5], ["F", "2i", 0.1626, 0.7535, 0.9167], ["F", "2i", 0.2081, 0.6844, 0.2945], ["F", "2i", 0.2151, 0.4157, 0.0425], ["F", "2i", 0.2785, 0.1114, 0.3761], ["F", "2i", 0.3711, 0.1705, 0.9532], ["F", "2i", 0.385, 0.9099, 0.7033]], "relaxed_in": "r²SCAN+U (U = 2.3 eV on Co)", "starting_structure": "a calculated one from the Alexandria database"}, "ground_state": {"method": "r²SCAN+U", "program": "dft", "energy_above_hull_meV_per_atom": 11}, "notes_on_the_results": {"notes": ["By their coarse meshes of k-points, the list's energies can be several meV off.", "The crystal's relaxation moved far from the starting structure.", "The crystal's relaxation began in space group R-3m with 18 atoms in the primitive cell, and didn't keep that symmetry.", "The magnetic order is undecided, since the lowest states are too close to rank with confidence. One of them has opposed spins and no net moment, and the values are for another. Spins are opposed in all of the Co1–Co2 pairs at 3.71 Å and in none of the Co2–Co3 pairs at 3.77 Å. The pairs that F bridges at over 140° are Co–F–Co at 3.71 Å (141°), all opposed; and Co–F–Co at 3.77 Å (141 to 143°), half opposed.", "This is the lowest state found from 21 collinear starts. The list's distances and energies, per Co, are from rougher runs with fewer k-points, on the structure relaxed from parallel spins. With the two compared states relaxed and with the full k-points, this state lies 29 meV per Co below parallel spins. The gap depends on the order: in r²SCAN+U and on the same k-points, another state, with opposed spins and no net moment, has a gap that is 0.08 eV wider. The list leaves out further states, from −26 up.", "The electrons with a U may settle in several states, and this is the lowest that a search found in this cell. The orbitals with a U have less symmetry than the starting structure, and the atoms were free to follow."]}}